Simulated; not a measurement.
{"material": "Eu on ZnO(0001)", "family": "contacts to zinc oxide and gallium oxide", "design": {"semiconductor": "ZnO", "face": "(0001)", "contact": "Eu"}, "name": "Eu on ZnO(0001)", "semiconductor": "ZnO", "semiconductor_face": "(0001)", "contact": "Eu", "contact_structure": "bcc", "contact_space_group": "Im-3m", "spin": "parallel moments", "terminating_element": null, "segregated_element": null, "method": "Periodic cells of alternating semiconductor and contact, each with two interfaces and its own orientation of the contact, which takes the strain. The learned potential PET-MAD chose each cell's endings and arrangement. Our DFT code then relaxed all but the semiconductor's middle in r²SCAN (PAW, 480 eV). A barrier joins r²SCAN's Fermi level to the bulk's HSE06 band edges through the electrostatic potential in that middle, with spin–orbit coupling in the valence edge. It is the named face's, and the interface energy is the mean of that face's and the opposite one's. The interface energy is against the bulk semiconductor and the strained contact, whose strain energy is the learned potential's, at the chemical potentials given, which are in the middle of any range that is left free, and against the pure element for any added atoms. That with no reservoir has each cell at the potentials that favour it least, of those that the two crystals allow. A relaxation has settled once its forces are under 0.12 eV/Å and the next step promises under 0.03 eV, or once they are under 0.35 eV/Å and two steps have gained under 0.03 eV.", "check_against_measurements": {"summary": "This method failed its comparison with measurements on such contacts. Against published electron barriers of 28 contacts on ZnO and β-Ga₂O₃, it was 0.57 eV off (root mean square), and 0.28 eV too low on average. The difference between two contacts was 0.75 eV off, which is worse than the 0.25 eV of predicting none, as it makes barriers vary with the metal far more than measured ones do. Compounds and interface energies are unchecked. That comparison came before the search was made to favour stoichiometric faces, and a rerun of most of its cases was still worse than predicting none. The calculated gaps of ZnO and β-Ga₂O₃ are only 2.50 and 4.19 eV, against a measured 3.35 (as quoted in Allen's thesis, University of Canterbury, 2008) and 4.88 (as quoted by Mock et al., Physical Review B 96, 245205, 2017), so hole barriers are probably too low. So these values are this method's, and aren't known to be a real contact's.", "properties": {}}, "notes": ["on this polar face the barrier is rough, as the potential's slope in the semiconductor's middle is followed in a straight line to the face", "every interface is clean and at 0 K; the search lets the outer 3 to 4 Å of each crystal mix, which for a reactive metal can take up most or all of the contact, as that may be only 11 Å thick", "the search is short and can miss the lowest arrangement, and the barriers have no image lowering or band bending", "the k-mesh is shifted to leave out the zone's centre, so states at a band's very edge aren't sampled; a negative barrier means that the Fermi level lies in the band, and its size is rough", "VASP supplied the band edges' small steps from the k-mesh to the true extrema, and the spin–orbit shift", "the learned potential was given Sr in place of Eu", "in choosing the cells, any more or less O than a stoichiometric face has was priced at whichever end of the semiconductor's range of chemical potentials favours it least", "the learned potential has no spin; in r²SCAN the moments were set parallel and no other order was tried, though the real crystal may be antiferromagnetic or nonmagnetic", "the search could add or remove outer atoms, so the element that meets the contact needn't be the one that usually ends this face"], "caution": "Some of these results are doubtful; see the notes after them.", "electron_barrier_eV": -0.53, "hole_barrier_eV": 3.03, "hse06_band_gap_eV": 2.5, "interface_energy_J_per_m2": -5.08, "interface_energy_with_no_reservoir_J_per_m2": -3.27, "values_are": "means over the cells", "cells_without_a_result": 1, "barrier_standard_error_eV": 0.27, "barrier_standard_error_is": "from the 0.27 eV by which such a contact's cells usually scatter", "chemical_potentials_against_the_elements_eV": {"Zn": -1.64, "O": -1.64, "Eu": 0.0}, "cells": [{"contact_face": "(110)", "contact_strains_percent": [3.0, 0.9], "area_angstrom2": 72.7, "formula": "Eu26O74Zn64", "electron_barrier_eV": -0.53, "hole_barrier_eV": 3.03, "interface_energy_J_per_m2": -5.08, "rough_electron_barrier_at_the_opposite_face_eV": -0.13, "depth_of_the_deepest_atom_whose_bonding_differs_from_the_bulks_angstrom": 5.6, "k_mesh": [4, 2, 1], "largest_force_eV_per_angstrom": 0.456, "relaxation_settled": false, "thickest_mixed_layer_angstrom": 5.0, "contact_atoms": 26, "contact_atoms_over_3.6_angstrom_from_the_semiconductors": 3, "structure_from_the_learned_potential": {"lattice_angstrom": [[-6.478, 0.0, 0.0], [3.239, -11.219, 0.0], [-3.28, 0.206, 36.794]], "species": ["O", "O", "Eu", "Eu", "Eu", "Eu", "Eu", "O", "O", "O", "O", "O", "O", "O", "O", "Zn", "Zn", "Zn", "Zn", "Zn", "Zn", "Zn", "Zn", "O", "O", "O", "O", "O", "O", "O", "O", "Zn", "Zn", "Zn", "Zn", "Zn", "Zn", "Zn", "Zn", "O", "O", "O", "O", "O", "O", "O", "O", "Zn", "Zn", "Zn", "Zn", "Zn", "Zn", "Zn", "Zn", "O", "O", "O", "O", "O", "O", "O", "O", "Zn", "Zn", "Zn", "Zn", "Zn", "Zn", "Zn", "Zn", "O", "O", "O", "O", "O", "O", "O", "O", "Zn", "Zn", "Zn", "Zn", "Zn", "Zn", "Zn", "Zn", "O", "O", "O", "O", "O", "O", "O", "O", "Zn", "Zn", "Zn", "Zn", "Zn", "Zn", "Zn", "Zn", "O", "O", "O", "O", "O", "O", "O", "O", "Zn", "Zn", "Zn", "Zn", "Zn", "Zn", "Zn", "Zn", "Zn", "Zn", "Zn", "Zn", "Zn", "Zn", "O", "O", "O", "O", "O", "Zn", "Zn", "O", "Eu", "O", "O", "Eu", "Eu", "Eu", "Eu", "Eu", "O", "O", "O", "O", "O", "O", "O", "Eu", "Eu", "Eu", "Eu", "Eu", "O", "Eu", "Eu", "Eu", "Eu", "Eu", "Eu", "Eu", "Eu", "Eu", "Eu"], "cartesian_positions_angstrom": [[-1.26, -9.604, -14.392], [-2.078, -6.436, -13.779], [-3.016, -8.528, -12.969], [0.168, -10.993, -13.13], [-0.009, -7.056, -12.738], [-2.818, -4.405, -12.809], [0.13, -1.975, -12.468], [1.653, -8.396, -11.055], [-1.606, -2.85, -10.956], [0.004, -0.053, -10.941], [-1.594, -8.4, -10.953], [-0.027, -5.671, -10.821], [-4.878, -2.805, -10.81], [-3.252, -5.52, -10.745], [0.014, -11.207, -10.781], [0.033, -9.309, -10.18], [1.666, -6.547, -10.135], [-3.244, -9.423, -10.153], [-0.006, -3.856, -10.094], [-1.636, -0.955, -10.123], [-1.691, -6.546, -10.106], [-4.822, -0.896, -10.079], [-3.268, -3.647, -10.004], [-3.238, -9.356, -8.225], [0.014, -9.34, -8.229], [1.621, -6.556, -8.185], [-0.004, -3.753, -8.156], [-1.612, -0.941, -8.181], [-1.631, -6.556, -8.162], [-4.855, -0.924, -8.145], [-3.24, -3.717, -8.089], [0.014, -11.201, -7.521], [-1.612, -8.432, -7.527], [-0.002, -5.637, -7.509], [-3.247, -5.617, -7.499], [1.624, -8.42, -7.52], [3.234, -11.215, -7.504], [-4.884, -2.792, -7.479], [-1.601, -2.797, -7.476], [-1.619, -8.42, -5.563], [-3.242, -5.611, -5.54], [-4.864, -2.802, -5.529], [1.621, -8.416, -5.56], [-0.001, -5.614, -5.55], [-1.617, -2.802, -5.529], [0.002, -11.214, -5.557], [-0.002, 0.009, -5.55], [-3.239, -9.345, -4.893], [1.617, -6.548, -4.893], [-0.002, -3.748, -4.887], [0.0, -9.348, -4.895], [-1.622, -6.551, -4.896], [-3.242, -3.741, -4.893], [-4.856, -0.928, -4.895], [-1.622, -0.929, -4.89], [-3.239, -9.35, -2.929], [1.619, -6.545, -2.929], [0.0, -3.74, -2.929], [0.0, -9.35, -2.929], [-1.619, -6.545, -2.929], [-3.239, -3.74, -2.929], [-4.858, -0.935, -2.929], [-1.619, -0.935, -2.929], [-1.619, -8.415, -2.296], [-3.239, -5.61, -2.296], [-4.858, -2.805, -2.296], [1.619, -8.415, -2.296], [0.0, -5.61, -2.296], [-1.619, -2.805, -2.296], [0.0, -11.219, -2.296], [0.0, 0.0, -2.296], [-1.619, -8.415, -0.316], [-3.239, -5.61, -0.316], [-4.858, -2.805, -0.316], [1.619, -8.415, -0.316], [0.0, -5.61, -0.316], [-1.619, -2.805, -0.316], [0.0, -11.219, -0.316], [0.0, 0.0, -0.316], [-3.239, -9.35, 0.316], [1.619, -6.545, 0.316], [0.0, -3.74, 0.316], [0.0, -9.35, 0.316], [-1.619, -6.545, 0.316], [-3.239, -3.74, 0.316], [-4.858, -0.935, 0.316], [-1.619, -0.935, 0.316], [-3.239, -9.35, 2.296], [1.619, -6.545, 2.296], [0.0, -3.74, 2.296], [0.0, -9.35, 2.296], [-1.619, -6.545, 2.296], [-3.239, -3.74, 2.296], [-4.858, -0.935, 2.296], [-1.619, -0.935, 2.296], [-1.619, -8.415, 2.929], [-3.239, -5.61, 2.929], [-4.858, -2.805, 2.929], [1.619, -8.415, 2.929], [0.0, -5.61, 2.929], [-1.619, -2.805, 2.929], [0.0, -11.219, 2.929], [0.0, 0.0, 2.929], [-1.572, -8.39, 5.06], [-3.292, -5.586, 4.892], [-4.887, -2.811, 4.993], [1.64, -8.396, 4.956], [-0.031, -5.54, 4.895], [-1.659, -2.774, 4.907], [-0.036, -11.284, 4.943], [0.008, -0.049, 4.911], [-3.232, -9.447, 5.509], [1.528, -6.487, 5.499], [-0.074, -3.696, 5.567], [0.067, -9.436, 5.442], [-1.646, -6.428, 5.467], [-3.218, -3.716, 5.564], [-4.884, -0.937, 5.683], [-1.658, -0.924, 5.743], [-1.439, -8.214, 7.393], [-3.748, -5.559, 7.51], [-2.128, 0.206, 8.066], [1.8, -7.948, 7.513], [-0.427, -1.599, 7.764], [-4.556, -3.178, 7.642], [-3.139, -9.122, 7.52], [0.222, -9.198, 7.754], [-4.955, -1.306, 7.771], [-1.73, -6.34, 7.585], [-0.138, -3.728, 7.767], [-2.169, -3.692, 8.271], [0.131, -5.771, 8.29], [-1.204, -0.98, 9.462], [-2.239, -10.49, 9.363], [-2.454, -3.981, 10.153], [-0.079, -6.102, 10.177], [-2.483, -6.429, 10.413], [-3.434, -1.777, 10.493], [-0.125, -3.608, 10.75], [0.73, -8.392, 10.559], [2.265, -11.154, 11.77], [-3.363, -8.883, 10.954], [-0.172, -10.582, 10.644], [-5.568, -1.447, 11.713], [-2.368, -1.763, 12.758], [-2.586, -6.156, 12.797], [-5.874, -4.224, 13.045], [0.488, -8.54, 12.95], [-3.503, -3.998, 13.264], [-0.351, -6.329, 13.575], [-3.637, -8.274, 13.391], [-0.828, -10.779, 12.972], [-0.153, -2.1, 13.83], [-3.066, -10.656, 13.976], [-2.985, -6.247, 17.325], [0.237, -8.579, 17.327], [-3.048, -10.652, 16.308], [-2.984, -1.808, 17.254], [0.297, -4.234, 17.185], [-3.032, -8.695, 20.546], [0.476, -10.712, 20.953], [0.413, -1.766, 20.091], [-2.873, -3.994, 20.72], [0.371, -6.255, 20.791]]}, "structure_relaxed_in_r2scan": {"lattice_angstrom": [[-6.478, 0.0, 0.0], [3.239, -11.219, 0.0], [-3.448, -0.225, 35.475]], "species": ["O", "O", "Eu", "Eu", "Eu", "Eu", "Eu", "O", "O", "O", "O", "O", "O", "O", "O", "Zn", "Zn", "Zn", "Zn", "Zn", "Zn", "Zn", "Zn", "O", "O", "O", "O", "O", "O", "O", "O", "Zn", "Zn", "Zn", "Zn", "Zn", "Zn", "Zn", "Zn", "O", "O", "O", "O", "O", "O", "O", "O", "Zn", "Zn", "Zn", "Zn", "Zn", "Zn", "Zn", "Zn", "O", "O", "O", "O", "O", "O", "O", "O", "Zn", "Zn", "Zn", "Zn", "Zn", "Zn", "Zn", "Zn", "O", "O", "O", "O", "O", "O", "O", "O", "Zn", "Zn", "Zn", "Zn", "Zn", "Zn", "Zn", "Zn", "O", "O", "O", "O", "O", "O", "O", "O", "Zn", "Zn", "Zn", "Zn", "Zn", "Zn", "Zn", "Zn", "O", "O", "O", "O", "O", "O", "O", "O", "Zn", "Zn", "Zn", "Zn", "Zn", "Zn", "Zn", "Zn", "Zn", "Zn", "Zn", "Zn", "Zn", "Zn", "O", "O", "O", "O", "O", "Zn", "Zn", "O", "Eu", "O", "O", "Eu", "Eu", "Eu", "Eu", "Eu", "O", "O", "O", "O", "O", "O", "O", "Eu", "Eu", "Eu", "Eu", "Eu", "O", "Eu", "Eu", "Eu", "Eu", "Eu", "Eu", "Eu", "Eu", "Eu", "Eu"], "cartesian_positions_angstrom": [[-1.263, -9.516, -14.273], [-2.119, -6.438, -13.645], [-3.033, -8.488, -12.937], [0.14, -10.975, -13.106], [-0.019, -6.978, -12.735], [-2.874, -4.392, -12.778], [0.102, -1.95, -12.497], [1.666, -8.373, -11.003], [-1.608, -2.854, -10.944], [-0.004, -0.081, -10.916], [-1.639, -8.399, -10.95], [-0.024, -5.711, -10.779], [-4.889, -2.802, -10.832], [-3.242, -5.5, -10.724], [0.01, -11.183, -10.792], [0.027, -9.279, -10.201], [1.682, -6.544, -10.124], [-3.272, -9.45, -10.152], [-0.005, -3.856, -10.128], [-1.649, -0.961, -10.138], [-1.701, -6.555, -10.092], [-4.822, -0.905, -10.1], [-3.274, -3.623, -9.996], [-3.244, -9.365, -8.222], [0.007, -9.335, -8.236], [1.628, -6.554, -8.173], [-0.008, -3.756, -8.174], [-1.62, -0.944, -8.184], [-1.636, -6.56, -8.148], [-4.862, -0.931, -8.156], [-3.245, -3.714, -8.082], [0.007, -11.2, -7.534], [-1.619, -8.438, -7.531], [-0.003, -5.632, -7.518], [-3.246, -5.611, -7.493], [1.62, -8.422, -7.526], [3.229, -11.225, -7.513], [-4.893, -2.794, -7.484], [-1.598, -2.797, -7.482], [-1.619, -8.427, -5.566], [-3.24, -5.614, -5.53], [-4.865, -2.802, -5.525], [1.62, -8.422, -5.564], [-0.0, -5.621, -5.552], [-1.614, -2.803, -5.525], [0.002, -11.217, -5.565], [-0.001, 0.003, -5.551], [-3.239, -9.349, -4.901], [1.618, -6.553, -4.901], [-0.0, -3.753, -4.894], [0.001, -9.352, -4.902], [-1.619, -6.556, -4.904], [-3.24, -3.74, -4.899], [-4.855, -0.928, -4.902], [-1.622, -0.93, -4.898], [-3.239, -9.35, -2.929], [1.619, -6.545, -2.929], [0.0, -3.74, -2.929], [0.0, -9.35, -2.929], [-1.619, -6.545, -2.929], [-3.239, -3.74, -2.929], [-4.858, -0.935, -2.929], [-1.619, -0.935, -2.929], [-1.619, -8.415, -2.296], [-3.239, -5.61, -2.296], [-4.858, -2.805, -2.296], [1.619, -8.415, -2.296], [0.0, -5.61, -2.296], [-1.619, -2.805, -2.296], [0.0, -11.219, -2.296], [0.0, 0.0, -2.296], [-1.619, -8.415, -0.316], [-3.239, -5.61, -0.316], [-4.858, -2.805, -0.316], [1.619, -8.415, -0.316], [0.0, -5.61, -0.316], [-1.619, -2.805, -0.316], [0.0, -11.219, -0.316], [0.0, 0.0, -0.316], [-3.239, -9.35, 0.316], [1.619, -6.545, 0.316], [0.0, -3.74, 0.316], [0.0, -9.35, 0.316], [-1.619, -6.545, 0.316], [-3.239, -3.74, 0.316], [-4.858, -0.935, 0.316], [-1.619, -0.935, 0.316], [-3.239, -9.35, 2.296], [1.619, -6.545, 2.296], [0.0, -3.74, 2.296], [0.0, -9.35, 2.296], [-1.619, -6.545, 2.296], [-3.239, -3.74, 2.296], [-4.858, -0.935, 2.296], [-1.619, -0.935, 2.296], [-1.619, -8.415, 2.929], [-3.239, -5.61, 2.929], [-4.858, -2.805, 2.929], [1.619, -8.415, 2.929], [0.0, -5.61, 2.929], [-1.619, -2.805, 2.929], [0.0, -11.219, 2.929], [0.0, 0.0, 2.929], [-1.596, -8.336, 4.935], [-3.174, -5.477, 4.859], [-4.91, -2.691, 4.895], [1.652, -8.284, 4.944], [0.137, -5.507, 4.875], [-1.731, -2.694, 4.902], [-0.096, -11.161, 4.922], [-0.087, 0.11, 4.928], [-3.25, -9.261, 5.603], [1.718, -6.366, 5.814], [-0.088, -3.669, 5.455], [0.064, -9.263, 5.154], [-1.556, -6.356, 5.426], [-3.318, -3.662, 5.617], [-4.974, -0.841, 5.594], [-1.69, -0.871, 5.606], [-1.146, -8.222, 7.604], [-3.884, -5.123, 7.99], [-2.577, 0.078, 7.693], [2.153, -7.529, 8.117], [-0.797, -1.608, 7.927], [-4.719, -2.865, 7.662], [-3.033, -8.906, 7.544], [-0.246, -9.676, 8.435], [-5.203, -0.968, 7.579], [-1.155, -6.427, 7.288], [-0.213, -3.348, 7.388], [-0.808, -4.888, 8.459], [0.71, -6.328, 9.664], [-1.116, -0.965, 9.731], [-2.446, -10.495, 9.119], [-2.441, -4.43, 11.593], [-0.324, -7.026, 11.254], [-2.643, -6.599, 10.827], [-3.076, -2.177, 10.747], [-0.143, -4.127, 11.576], [0.615, -9.251, 10.667], [3.329, -11.725, 11.74], [-3.584, -9.295, 11.298], [-0.814, -11.106, 11.154], [-5.009, -2.453, 12.399], [-1.739, -1.738, 12.699], [-2.719, -6.712, 13.795], [-6.027, -4.769, 13.924], [0.59, -9.182, 13.876], [-3.593, -4.298, 13.542], [-0.359, -6.981, 13.552], [-3.576, -8.929, 13.555], [-0.268, -11.406, 13.458], [-0.136, -2.316, 14.282], [-2.633, -11.118, 14.11], [-2.815, -6.695, 16.227], [0.437, -9.065, 16.293], [-2.702, -10.943, 16.422], [-2.89, -2.241, 16.893], [0.438, -4.862, 16.325], [-3.159, -8.978, 19.517], [0.387, -11.102, 19.784], [0.403, -2.355, 19.243], [-2.862, -4.45, 19.717], [0.334, -6.566, 19.611]]}}], "notes_on_the_results": {"notes": ["in cell 1 one or more of the contact's atoms have at least four O neighbours, as in their oxide, which the mixed layer's thickness can miss; the barrier is that of this reacted interface", "in cell 1 the two interfaces together hold much more O than the semiconductor's formula gives, as the search could add and remove atoms; a real contact with less O to draw on could have another barrier", "the relaxation of cell 1 stopped before it had settled, so those values aren't a fully relaxed interface's", "at electron barriers under 0.37 eV the Fermi level is inside r²SCAN's own conduction band, whose electrons may hold the barrier up", "in its cell the two crystals have mixed, so the interface isn't abrupt: the barrier there is that of the mixed layer found, and not of the contact's own crystal and face, and the interface energy includes the heat of that reaction, as far as this thin cell and short search let it go", "the search could add or remove atoms at the chemical potentials given, as if from a reservoir, and the interface energy includes what that gained; had the two crystals been their only source, with pure elements left over, the same cells would give −3.27 J/m², or less if those elements reacted in turn", "the learned potential has this contact's own cell up to 8% from r²SCAN's, so its choice of cells, and the strain energy that the interface energy rests on, are less sure"]}, "run_times": ["structure search with the learned potential PET-MAD, 2 runs (164 to 171 atoms): 747 to 872 s each on 16 vCPUs (AMD EPYC).", "r²SCAN relaxation in our DFT code, 2 runs (164 to 171 atoms): 2,529 to 4,433 s each on 16 vCPUs (AMD EPYC, Intel Xeon).", "r²SCAN single point in our DFT code, with no result: 9,211 s on 16 vCPUs (AMD EPYC).", "r²SCAN single point in our DFT code (164 atoms): 642 s on 16 vCPUs (AMD EPYC)."]}